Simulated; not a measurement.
{"material": "amorphous SiO₂/largely crystalline HfO₂ with an oxide layer of 50% Be and 50% C, at 3.6×10¹⁴ cations/cm²", "family": "thinner and thicker dipole layers between amorphous silica and largely crystalline hafnia", "design": {"dopant": "Be", "codopant": "C", "share": 50, "cations": 4}, "added_cations_1e14_per_cm2": {"Be": 1.81, "C": 1.81}, "method": "Learned potentials made this structure. NEP89 quenched the two films, and PET-MAD relaxed them, and then, with every mass set to 25 u, melted the middle of the stack at 5000 K, held it at 3200 K for 4.5 ps, cooled it to 1400 K in 9 ps and then to 100 K, and relaxed it. r²SCAN at 500 eV (PAW, Γ point, dipole correction) then relaxed it for up to 12 steps, towards 0.12 eV/Å. Atoms tagged 0 stayed where the potentials put them, and those tagged 2 moved as one body. The undoped stacks' and crystalline oxides' values were calculated beforehand in the DFT code, with the same PAW files. A threshold shift is the vacuum step of a blank, which is the same stack with a layer of HfO₂, less this stack's. In trials with C alone, at eight cations a cell, no chain of bonds joined the silica to the hafnia in 12 of 16 cells. The shift of such a cell is that of two separate faces with the oxide between them, and not of a bonded gate stack. About half of the carbon was free CO₂. The blank's layer has as many cations as this one. What HSE06 adds to the blank is taken from a blank with eight. No cell was tested for whether bonds still join the silica to the hafnia.", "check_against_measurements": "At this dose the method failed its check. With La, Al and Y, mean shifts from the blank were 0.165 V off, where predicting no shift gives 0.166, though the three came out in the measured order. From the stack with no layer, which wasn't the check's zero, they were 0.05 V off. The measured values were interpolated or scaled from other doses, and the other elements and quantities are unchecked at this one. No measured shift was compared for Be. No measured shift was compared for C.", "limits": "There is no silicon channel, gate metal or fixed charge, and the layer was put at the interface by hand. The potentials have no explicit long-range electrostatics. PET-MAD's energies favour large dipoles more than r²SCAN's do, so it probably exaggerates differences between layers. The slab's free faces can set its gap. The melt's height is fixed by an assumed volume for each oxide, which the added thickness mostly repeats.", "note": "This is one small glass. Its step scatters from glass to glass by 0.6 to 1.2 V, depending on the layer, so only the mean of many is a prediction. A state's shares are as the DFT code divides it among the atoms, and another division would give other shares.", "zero_of_the_shifts": "The blank only adds HfO₂ to HfO₂, which should shift nothing, yet its vacuum step lies 0.21 ± 0.05 V from that of the stack with no layer, for an unknown cause. So the zero of these shifts is unsure by about that much, and those from the blank were mostly more negative than the measured ones. This layer's mean shift is negative from the blank and positive from the stack with no layer, so the calculation doesn't show which way it moves a threshold.", "threshold_shift_of_all_cells_V": {"mean": -0.078, "standard_error": 0.097, "cells": 120, "mean_from_the_stack_with_no_layer": 0.145}, "r2SCAN": {"vacuum_step_hafnia_less_silica_eV": -0.183, "slab_gap_eV": 3.956, "highest_filled_state_shares": {"Si": 0.0, "O": 0.95, "Hf": 0.05, "Be": 0.0, "C": 0.0}, "lowest_empty_state_shares": {"Si": 0.02, "O": 0.38, "Hf": 0.43, "Be": 0.0, "C": 0.16}, "threshold_shift_V": -0.969, "largest_force_left_eV_per_angstrom": 0.944, "dopants": {"Be": {"effective_coordination_number": 3.88, "oxygen_bond_angstrom": 1.655, "share_of_its_oxygens_on_Si": 0.5, "share_of_its_oxygens_on_Hf": 0.5}, "C": {"effective_coordination_number": 2.95, "oxygen_bond_angstrom": 1.279, "share_of_its_oxygens_on_Si": 0.33, "share_of_its_oxygens_on_Hf": 0.5}}, "Si_O_Si_bridges": 43, "oxygens_on_one_Si": 10, "O_O_bonds": 0}, "structure_from_the_learned_potentials": {"cell_angstrom": [10.5, 10.5, 28.0], "elements": "Si O O O O Si O Si O O O O O O O O Si O O O O Si Si O Si Si Si Si O O O O O O O O O Si O O O Si Si O O O Si O Si Si Si Si O O Si O O O O O O O Si Si O O Si Si O Si O O Hf O O O Hf O O Hf O Hf Hf Hf O O O Hf Hf Hf O O O O O O O O O O O Hf O Hf Hf O O O Hf Hf O Hf O Hf O O O O O Hf Hf O O O O O Hf O O O O Hf Hf O Hf O O O O O O O Hf Hf O O Be C O O C O Be O", "tags": "1111100110011010000000000111011101111111110010011001101101101011000000012121111111212112121212121221222211211111112122222122211122122111222212221111111111", "positions_angstrom": [[1.336, 9.299, 11.531], [4.015, 2.669, 12.068], [7.779, 10.255, 12.729], [1.77, 7.728, 11.343], [4.095, 0.031, 10.52], [8.188, 0.898, 6.924], [1.486, 5.811, 5.276], [4.058, 9.816, 11.986], [0.242, 5.848, 12.265], [5.612, 6.841, 7.272], [10.018, 4.666, 8.535], [6.365, 1.999, 13.373], [9.806, 4.06, 13.95], [2.063, 1.444, 7.895], [8.758, 9.304, 10.469], [3.98, 1.221, 5.947], [5.26, 0.381, 6.518], [0.76, 6.857, 7.591], [5.217, 0.581, 8.118], [10.128, 4.132, 6.028], [8.543, 2.496, 7.251], [6.962, 6.324, 8.07], [1.515, 7.2, 6.185], [6.756, 0.891, 6.112], [4.861, 9.972, 9.226], [1.561, 6.128, 11.394], [10.442, 2.295, 10.871], [5.359, 3.19, 12.88], [9.312, 0.175, 5.95], [2.519, 9.931, 12.459], [6.074, 4.136, 11.766], [6.038, 6.839, 11.543], [3.102, 7.544, 6.398], [10.429, 9.333, 12.34], [5.104, 10.336, 13.052], [4.416, 8.24, 11.695], [6.26, 9.412, 9.819], [10.114, 0.935, 15.946], [1.299, 10.208, 10.149], [10.454, 1.812, 9.317], [6.79, 5.52, 9.538], [6.539, 0.363, 13.609], [1.259, 4.335, 5.989], [4.125, 8.691, 8.533], [1.521, 5.673, 9.859], [7.865, 5.227, 7.205], [2.407, 1.551, 6.265], [8.204, 5.52, 12.023], [9.564, 4.749, 12.461], [0.943, 5.465, 8.412], [9.067, 4.085, 7.284], [7.735, 9.172, 9.233], [2.694, 5.042, 11.963], [0.387, 9.993, 7.814], [9.104, 10.136, 11.825], [9.641, 1.147, 11.642], [1.448, 0.438, 5.569], [9.685, 3.643, 11.277], [6.726, 10.312, 15.09], [7.754, 7.709, 8.503], [1.525, 2.582, 11.191], [8.077, 10.421, 8.27], [6.813, 5.445, 11.185], [2.566, 3.376, 12.121], [0.643, 8.482, 5.632], [5.111, 9.277, 6.193], [0.287, 9.986, 6.191], [4.492, 8.036, 7.076], [2.027, 2.975, 5.531], [0.948, 0.635, 8.816], [1.867, 4.512, 7.492], [0.639, 6.116, 18.323], [8.398, 9.803, 21.186], [8.529, 3.094, 19.077], [4.518, 9.796, 22.672], [5.947, 2.901, 18.88], [7.556, 2.912, 17.397], [6.629, 1.139, 17.304], [1.061, 3.771, 15.852], [2.222, 6.76, 17.279], [5.932, 6.225, 18.795], [4.998, 8.044, 18.589], [0.564, 1.042, 22.283], [2.525, 9.943, 17.338], [7.283, 1.054, 20.903], [8.618, 6.321, 19.003], [6.483, 7.994, 17.059], [5.815, 1.049, 22.297], [7.367, 6.192, 17.3], [3.156, 6.287, 21.192], [3.308, 9.898, 19.09], [1.709, 9.789, 22.71], [6.283, 4.519, 16.962], [4.518, 6.291, 22.674], [3.412, 6.309, 18.878], [1.71, 6.287, 22.711], [1.989, 3.302, 13.65], [6.963, 6.303, 22.724], [1.713, 2.788, 22.71], [9.11, 2.045, 16.543], [4.568, 4.547, 20.709], [0.566, 8.04, 22.287], [4.564, 1.044, 20.711], [0.565, 4.54, 22.286], [2.115, 2.644, 17.396], [0.837, 3.091, 18.711], [4.521, 2.799, 22.666], [8.98, 4.623, 16.863], [3.033, 4.573, 14.94], [9.903, 7.972, 18.612], [9.328, 10.043, 16.098], [5.002, 1.125, 18.646], [3.423, 4.266, 16.908], [10.006, 4.469, 18.662], [9.811, 1.054, 20.699], [2.536, 6.363, 15.381], [9.815, 8.048, 20.704], [4.568, 8.039, 20.714], [9.768, 9.803, 22.657], [5.814, 4.549, 22.299], [8.401, 6.303, 21.192], [1.117, 8.504, 17.623], [7.286, 8.051, 20.906], [6.964, 2.8, 22.719], [6.96, 9.801, 22.716], [9.088, 7.533, 16.731], [4.785, 4.497, 18.549], [5.887, 9.798, 18.729], [2.037, 1.039, 20.895], [9.769, 6.298, 22.665], [1.037, 0.847, 16.925], [8.399, 2.804, 21.188], [3.154, 9.79, 21.193], [3.658, 8.287, 17.027], [7.467, 9.835, 16.907], [4.758, 4.005, 14.153], [9.812, 4.551, 20.703], [2.041, 8.038, 20.902], [7.286, 4.556, 20.908], [2.037, 4.539, 20.897], [3.436, 2.802, 19.033], [9.771, 2.799, 22.659], [5.817, 8.047, 22.301], [3.154, 2.791, 21.188], [10.315, 6.282, 15.348], [4.875, 6.935, 13.474], [10.078, 4.629, 15.488], [5.098, 7.305, 12.354], [8.074, 6.443, 15.158], [8.636, 9.447, 18.765], [9.19, 6.767, 15.643], [0.198, 1.446, 14.552], [0.565, 2.915, 14.367], [3.643, 1.129, 17.064]]}, "structure_after_r2SCAN": {"cell_angstrom": [10.5, 10.5, 28.0], "elements": "Si O O O O Si O Si O O O O O O O O Si O O O O Si Si O Si Si Si Si O O O O O O O O O Si O O O Si Si O O O Si O Si Si Si Si O O Si O O O O O O O Si Si O O Si Si O Si O O Hf O O O Hf O O Hf O Hf Hf Hf O O O Hf Hf Hf O O O O O O O O O O O Hf O Hf Hf O O O Hf Hf O Hf O Hf O O O O O Hf Hf O O O O O Hf O O O O Hf Hf O Hf O O O O O O O Hf Hf O O Be C O O C O Be O", "tags": "1111100110011010000000000111011101111111110010011001101101101011000000012121111111212112121212121221222211211111112122222122211122122111222212221111111111", "positions_angstrom": [[1.241, 9.395, 11.558], [3.751, 2.765, 12.014], [7.563, 10.254, 12.463], [1.675, 7.842, 11.306], [4.092, 0.02, 10.528], [8.188, 0.898, 6.924], [1.486, 5.811, 5.276], [3.96, 9.939, 12.042], [-0.053, 5.967, 11.737], [5.612, 6.841, 7.272], [10.018, 4.666, 8.535], [6.276, 2.132, 12.902], [9.659, 4.422, 13.708], [2.063, 1.444, 7.895], [8.804, 9.244, 10.411], [3.98, 1.221, 5.947], [5.26, 0.381, 6.518], [0.76, 6.857, 7.591], [5.217, 0.581, 8.118], [10.128, 4.132, 6.028], [8.543, 2.496, 7.251], [6.962, 6.324, 8.07], [1.515, 7.2, 6.185], [6.756, 0.891, 6.112], [4.861, 9.972, 9.226], [1.442, 6.254, 11.272], [10.24, 2.378, 10.834], [5.159, 3.298, 12.723], [9.312, 0.175, 5.95], [2.414, 10.065, 12.466], [5.736, 4.254, 11.538], [5.77, 6.922, 11.478], [3.102, 7.544, 6.398], [10.344, 9.452, 12.372], [4.958, 10.443, 13.151], [4.203, 8.316, 11.986], [6.26, 9.411, 9.821], [9.946, 1.547, 15.948], [1.274, 10.265, 10.162], [10.478, 1.855, 9.302], [6.642, 5.576, 9.479], [6.479, 0.579, 13.38], [1.259, 4.335, 5.989], [4.125, 8.691, 8.533], [1.696, 5.714, 9.779], [7.865, 5.227, 7.205], [2.407, 1.551, 6.265], [7.93, 5.641, 11.929], [9.334, 4.889, 12.199], [0.943, 5.465, 8.412], [9.067, 4.085, 7.284], [7.733, 9.165, 9.218], [2.488, 5.24, 12.099], [0.387, 9.993, 7.814], [9.005, 10.154, 11.751], [9.47, 1.177, 11.538], [1.448, 0.438, 5.569], [9.323, 3.672, 11.108], [6.884, 10.907, 14.892], [7.754, 7.709, 8.503], [1.222, 2.81, 11.385], [8.077, 10.421, 8.27], [6.576, 5.518, 11.096], [2.355, 3.523, 12.258], [0.643, 8.482, 5.632], [5.111, 9.277, 6.193], [0.287, 9.986, 6.191], [4.492, 8.036, 7.076], [2.027, 2.975, 5.531], [0.948, 0.635, 8.816], [1.867, 4.512, 7.492], [0.476, 7.04, 17.839], [8.237, 10.774, 20.769], [8.344, 4.059, 18.67], [4.357, 10.767, 22.255], [5.778, 3.858, 18.511], [7.305, 3.838, 17.042], [6.203, 2.147, 16.79], [0.679, 4.526, 15.672], [2.105, 7.606, 16.834], [5.768, 7.17, 18.415], [4.858, 8.996, 18.215], [0.403, 2.013, 21.866], [2.435, 10.815, 16.889], [7.122, 2.025, 20.485], [8.478, 7.287, 18.562], [6.45, 8.995, 16.83], [5.654, 2.02, 21.879], [7.187, 7.13, 16.916], [2.994, 7.258, 20.774], [3.178, 10.81, 18.647], [1.548, 10.76, 22.293], [6.056, 5.471, 16.569], [4.357, 7.262, 22.256], [3.264, 7.247, 18.477], [1.549, 7.258, 22.293], [1.973, 3.624, 13.825], [6.802, 7.274, 22.307], [1.552, 3.759, 22.292], [8.708, 2.493, 16.399], [4.407, 5.518, 20.291], [0.405, 9.011, 21.87], [4.403, 2.015, 20.294], [0.404, 5.511, 21.869], [1.89, 3.551, 17.067], [0.699, 4.075, 18.443], [4.36, 3.77, 22.248], [8.742, 5.372, 16.424], [3.122, 5.363, 14.478], [9.729, 8.976, 18.057], [9.364, 10.559, 16.254], [4.751, 2.116, 18.234], [3.247, 5.189, 16.493], [9.835, 5.41, 18.246], [9.65, 2.025, 20.282], [2.286, 7.071, 14.943], [9.654, 9.019, 20.286], [4.407, 9.01, 20.297], [9.607, 10.774, 22.24], [5.654, 5.52, 21.881], [8.24, 7.274, 20.774], [1.051, 9.372, 17.216], [7.125, 9.022, 20.489], [6.803, 3.772, 22.301], [6.8, 10.772, 22.298], [9.037, 8.133, 16.246], [4.606, 5.459, 18.153], [5.734, 10.804, 18.377], [1.876, 2.01, 20.478], [9.608, 7.268, 22.248], [0.841, 1.696, 16.893], [8.238, 3.775, 20.77], [2.993, 10.761, 20.776], [3.574, 9.145, 16.582], [7.299, 10.907, 16.862], [4.694, 4.077, 14.037], [9.652, 5.522, 20.285], [1.88, 9.009, 20.484], [7.124, 5.527, 20.49], [1.876, 5.51, 20.479], [3.283, 3.75, 18.624], [9.61, 3.77, 22.242], [5.656, 9.018, 21.883], [2.992, 3.762, 20.771], [9.936, 6.897, 14.604], [4.615, 6.619, 13.364], [9.85, 5.323, 15.148], [4.857, 7.257, 12.339], [7.702, 7.315, 14.739], [8.436, 10.41, 18.572], [8.917, 7.472, 15.096], [-0.004, 1.988, 14.512], [0.404, 3.472, 14.384], [3.414, 2.068, 16.636]]}, "run_times": ["melt and quench of 2 cells with the learned potential PET-MAD, 64 runs (154 atoms): 2,190 to 4,213 s each on 4 vCPUs (AMD EPYC, Intel Xeon).", "r²SCAN relaxation, 121 runs (154 atoms): 111 to 4,008 s each on 16 vCPUs (AMD EPYC, Intel Xeon).", "HSE06 single point, 4 runs (154 atoms): 328 to 388 s each on 16 vCPUs (AMD EPYC)."]}